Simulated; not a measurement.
{"subject": "Diffusion of one V adatom on bare tetragonal W₂N(001), of the β-Mo₂N type", "series": ["Adatoms on bare tetragonal W₂N(001), of the β-Mo₂N type, in which the adatom changes", "V adatoms on bare faces of compounds and semiconductors, in which the substrate changes"], "substrate": "The cell has W₆₄N₃₂ and one adatom, in 12.10 × 12.10 Å at 90°, and is 21.8 Å high. The slab was cut from the bulk crystal, with 4 atomic layers. The lowest 2 are held at the bulk's places. The best arrangements from annealing with the learned potential PET-MAD-S were at most 0.01 eV lower in DFT. Its lattice constants are r²SCAN+rVV10's. This ordered crystal is a model of the cubic phase, whose N atoms are disordered. So a structure in which the slab's atoms have moved far can count some of that gain as binding. The clean slab was relaxed in each semilocal method, also from one random shake, which found nothing lower by over 0.02 eV.", "method": {"rev-vdW-DF2": "Plane-wave PAW in the DFT code, with a cutoff of 510 eV (the middle of a smooth one), 3 × 3 k-points centred on Γ, Gaussian smearing of 0.15 eV extrapolated to zero, and a dipole correction. Spin is collinear, with a free moment. Each site and saddle is converged to 0.03 eV/Å on DFT's own forces, and each saddle's DFT curvature along its path is negative or nearly zero, unless a doubt says otherwise. Forces had an SCF tolerance of 1e-6 eV an atom, which is looser than the default. Each energy had the default, and the program's search for lower electronic states. In a magnetic slab that search keeps the order of the slab's moments.", "r²SCAN+rVV10": "Converged in the same way in the same cell, with a cutoff of 510 eV. rev-vdW-DF2's points didn't give its barriers, so it had a search of its own, from those paths.", "RPBE": "Converged in the same way in the same cell, with a cutoff of 510 eV. Its points began at rev-vdW-DF2's, and it had no search of its own for other sites or paths.", "search": "The learned potential PET-OMat-S v1.0.0, corrected to this case's 33 rev-vdW-DF2 points, proposed the structures. From 9 unlike places it found 5 sites and traced 4 paths between sites. Exchange with the surface's atoms isn't covered. Every energy here is DFT's, but which sites a saddle joins, and the stability of each point in other directions, rest on that corrected potential.", "left_out": "The energies have no zero-point or thermal part, and no spin–orbit coupling. The cell is neutral, and the surface has no defects but those named."}, "known_errors": ["Against 87 measured barriers on flat faces, mostly of metals, r²SCAN+rVV10's median error is 26% (0.08 eV), more often too high than too low, which misses our mark of 20%. Between cases that share an adatom or a substrate and differ by over 0.1 eV, it has the right order in 169 of 186 pairs, with a mean error of 47% of the mean difference. The measurements have errors too, and those of different laboratories sometimes differ severalfold. Only 9 of them aren't on metals (Ge(001), Si(001), TiO2(110), graphene), and there the median error is 31% (0.09 eV), or 26% in PBEsol.", "Against 26 measured adsorption energies of metal atoms, nearly all on metals, r²SCAN+rVV10's median error is 26% (0.53 eV; always guessing the measured median gives 15%), and it binds too strongly in 21. That misses our mark of 10%.", "A harder search from other starts, begun on another potential, was made for 19 random cases of this sort (4 slower ones, on the less symmetric faces above all, had not ended, and may do worse). It changed 1 of 18 barriers by over 0.03 eV (+0.12 eV), and 3 more had a value in only one of the searches. Rearranged structures are only met by chance, and it met one over 0.1 eV below the usual search's lowest in 4 of those cases. In one its lowest site was 0.1 eV (3%) lower.", "Thicker or wider slabs of this sort weren't tried with an adatom."], "meanings": "An adsorption energy is from the clean slab and the free atom, and is negative where the atom binds. A barrier for hopping is the highest saddle on the lowest route that was found from the adatom's lowest site to a copy of it, less that site's energy. A structure counts as rearranged, and not as a site, if an atom of the slab has left its place, or if the adatom lies over 2 Å below where it would touch the slab from above (by covalent radii).", "doubts": ["Some of these results are doubtful; see the notes after them."], "energies_eV": {"barrier for hopping, in the easiest direction": {"rev-vdW-DF2": 0.853, "r²SCAN+rVV10": 0.677, "RPBE": 0.707}, "adsorption energy": {"rev-vdW-DF2": -4.421, "r²SCAN+rVV10": -3.838, "RPBE": -3.544}, "adsorption energy in the rearranged structure": {"rev-vdW-DF2": -5.656}}, "agreement_between_methods": ["The barrier for hopping spans 0.176 eV among these 3 methods, or 24% of their mean size.", "The adsorption energy spans 0.877 eV among these 3 methods, or 22% of their mean size.", "They agree on the sign of each energy that more than one of them gives."], "routes_in_rev-vdW-DF2": {"barrier for hopping, in the easiest direction": "Routes of this height span the whole plane. On the corrected potential one of them has 2 moves, of 2.6 and 2.6 Å, and advances by (3.0, 3.0) Å."}, "sites_and_saddles_in_rev-vdW-DF2": {"lowest site": {"nearest_neighbours_A": "2 W at 2.50, 2 W at 2.56", "height_over_the_clean_slab's_outermost_atom_A": 1.15, "most_displaced_atom_of_the_slab": "N, by 0.10 Å", "adatom's_Bader_charge_e": 0.4, "adatom's_Hirshfeld_moment_muB": 0.0, "change_in_the_work_function_eV": -0.16, "atoms_around_the_adatom_A": "V 0.00 0.00 0.00; W 1.48 -1.48 -1.37; W -1.48 1.48 -1.37; W 1.50 1.50 -1.43; W -1.50 -1.50 -1.43; W 0.00 0.00 -3.16; N 0.01 -3.10 -1.22; N 3.10 -0.01 -1.22; N -0.01 3.10 -1.22; N -3.10 0.01 -1.22; N -1.51 1.51 -3.44; N 1.51 -1.51 -3.44"}, "saddle of the hop": {"energy_over_the_lowest_site_eV": 0.853, "nearest_neighbours_A": "1 W at 2.35, 1 N at 2.43, 1 W at 2.48", "height_over_the_clean_slab's_outermost_atom_A": 1.56, "most_displaced_atom_of_the_slab": "W, by 0.12 Å", "adatom's_Bader_charge_e": 0.47, "adatom's_Hirshfeld_moment_muB": 1.58, "cell's_moment_muB": 1.54, "change_in_the_work_function_eV": -0.24, "adatom's_rough_share_of_the_motion_along_the_path": 0.91, "atoms_around_the_adatom_A": "V 0.00 0.00 0.00; W 1.35 0.22 -1.91; N -0.18 1.81 -1.61; W -1.72 0.14 -1.78; W 1.27 -2.70 -1.80; N 2.92 -1.28 -1.66; W -1.65 -2.75 -1.89; N -3.25 -1.29 -1.57; W -0.23 -1.30 -3.61; W 1.40 3.31 -1.81; W -1.67 3.27 -1.91; W -0.15 1.76 -3.79"}, "other site 1": {"energy_over_the_lowest_site_eV": 0.144, "nearest_neighbours_A": "1 N at 1.88, 1 W at 2.34, 2 W at 2.78", "height_over_the_clean_slab's_outermost_atom_A": 1.42, "most_displaced_atom_of_the_slab": "N, by 0.33 Å", "adatom's_Bader_charge_e": 0.55, "adatom's_Hirshfeld_moment_muB": 0.0, "change_in_the_work_function_eV": -0.23, "atoms_around_the_adatom_A": "V 0.00 0.00 0.00; N -0.64 0.64 -1.65; W 1.13 -1.13 -1.71; W 1.14 1.95 -1.62; W -1.95 -1.14 -1.62; W -2.07 2.07 -1.81; W -0.45 0.45 -3.71; N 2.60 -2.60 -1.47"}, "rearranged structure": {"energy_over_the_lowest_site_eV": -1.236, "nearest_neighbours_A": "1 N at 1.83, 1 W at 2.42, 1 W at 2.51, 1 W at 2.85", "height_over_the_clean_slab's_outermost_atom_A": 1.2, "most_displaced_atom_of_the_slab": "N, by 1.76 Å, with its neighbours 1 V at 1.83, 1 W at 1.99, 1 W at 2.00 Å", "adatom's_Bader_charge_e": 0.71, "adatom's_Hirshfeld_moment_muB": 0.0, "change_in_the_work_function_eV": -0.1, "atoms_around_the_adatom_A": "V 0.00 0.00 0.00; N 0.07 -1.83 -0.11; W -1.47 1.10 -1.58; W 1.68 1.20 -1.43; W -1.45 -2.03 -1.38; W 1.50 -1.99 -1.50; W 0.06 -0.48 -3.28; N 1.54 1.03 -3.48; W 0.11 2.60 -3.22; N -3.00 2.61 -1.22"}}, "in_the_other_searches": {"r²SCAN+rVV10": {"lowest site": {"nearest_neighbours_A": "1 N at 1.94, 2 W at 2.83, 1 W at 2.87, 1 W at 2.91", "size_of_the_adatom's_moment_muB": 2.45}, "saddle of the easiest hop": {"nearest_neighbours_A": "1 W at 2.44, 1 N at 2.45, 1 W at 2.55", "size_of_the_adatom's_moment_muB": 2.61}}}, "clean_surface": {"work_function_eV": {"rev-vdW-DF2": 4.22, "r²SCAN+rVV10": 3.87, "RPBE": 3.7}, "top_layer's_d_band_centre_from_the_Fermi_level_eV": {"rev-vdW-DF2": {"W": -0.22}}, "largest_Hirshfeld_moment_of_an_atom_muB": {"rev-vdW-DF2": 0.0, "r²SCAN+rVV10": 0.42, "RPBE": 0.0}}, "free_atom": {"moment_muB": {"rev-vdW-DF2": 5.0, "r²SCAN+rVV10": 5.0, "RPBE": 5.0}, "has_fractional_occupations_in": ["rev-vdW-DF2"], "note": "Each is that method's lowest state, while the real atom has 3 unpaired electrons (by ASE's table)."}, "notes_on_the_results": {"doubts": ["The search met a structure in which the atom has gone beneath the surface, or displaced or reacted with its atoms, and which is 1.24 eV lower in rev-vdW-DF2 and 1.51 eV lower in r²SCAN+rVV10. So any barriers are those of a metastable adatom, and the barrier to that structure, which wasn't calculated, may be lower.", "In r²SCAN+rVV10 a path between sites that is lower than the hop leads down into a rearranged structure, on the corrected potential. It wasn't counted as a hop, so the atom may well sink or react before it hops, and no rates are given.", "The methods give the adatom unlike spins at its lowest site, with 0.0 μB in rev-vdW-DF2, 2.4 μB in r²SCAN+rVV10 and 0.0 μB in RPBE.", "The clean slab is magnetic in r²SCAN+rVV10 (up to 0.42 μB on an atom), but not in rev-vdW-DF2 and RPBE. That magnetism may be an error of the functional, which its values then carry."]}, "run_times": ["r²SCAN+rVV10 relaxation of a clean slab (96 atoms): 4,241 s on 16 vCPUs (AMD EPYC).", "rev-vdW-DF2 relaxation of a clean slab, 2 runs (96 atoms): 83 to 609 s each on 16 vCPUs (AMD EPYC).", "search for sites and paths on the learned potential PET-OMat-S v1.0.0 (97 atoms): 550 s on 8 vCPUs (Intel Xeon).", "rev-vdW-DF2 single points that steer the search in the DFT code, 10 runs (97 atoms): 14 to 24 s each on one H100.", "search for sites and paths on the learned potential PET-OMat-S v1.0.0, corrected to the DFT points so far, 5 runs (97 atoms): 217 to 1,200 s each on 16 vCPUs (AMD EPYC, Intel Xeon).", "rev-vdW-DF2 points that settle a minimum, and its search for lower states, in the DFT code, 4 runs (97 atoms): 50 to 89 s each on one H100.", "rev-vdW-DF2 points that settle a saddle, and its search for lower states, in the DFT code (97 atoms): 68 s on one H100.", "search for sites and paths on the learned potential PET-OMat-S v1.0.0, corrected to the DFT points so far, 4 runs (97 atoms): 183 to 2,221 s each on 8 vCPUs (AMD EPYC, Intel Xeon).", "rev-vdW-DF2 single point of a clean slab, with the search for lower states, in the DFT code (96 atoms): 494 s on 16 vCPUs (AMD EPYC).", "rev-vdW-DF2 states of a free atom in the DFT code (1 atoms): 82 s on 8 vCPUs (AMD EPYC).", "rev-vdW-DF2 single points for the adatom's vibrations in the DFT code, 2 runs (97 atoms): 31 to 45 s each on one H100.", "r²SCAN+rVV10 single point of a clean slab, with the search for lower states, in the DFT code (96 atoms): 2,862 s on 16 vCPUs (AMD EPYC).", "r²SCAN+rVV10 states of a free atom in the DFT code (1 atoms): 96 s on 8 vCPUs (AMD EPYC).", "r²SCAN+rVV10 points that settle a minimum, and its search for lower states, in the DFT code, 7 runs (97 atoms): 129 to 262 s each on one H100.", "r²SCAN+rVV10 points that settle a saddle, and its search for lower states, in the DFT code, 3 runs (97 atoms): 153 to 203 s each on one H100.", "r²SCAN+rVV10 single points that steer the search in the DFT code, 10 runs (97 atoms): 39 to 112 s each on one H100.", "RPBE relaxation of a clean slab, 2 runs (96 atoms): 103 to 472 s each on 16 vCPUs (AMD EPYC).", "RPBE single point of a clean slab, with the search for lower states, in the DFT code (96 atoms): 574 s on 16 vCPUs (AMD EPYC).", "RPBE states of a free atom in the DFT code (1 atoms): 34 s on 8 vCPUs (AMD EPYC).", "RPBE points that settle a minimum, and its search for lower states, in the DFT code, 3 runs (97 atoms): 58 to 170 s each on one H100.", "RPBE points that settle a saddle, and its search for lower states, in the DFT code (97 atoms): 96 s on one H100."]}